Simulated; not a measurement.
{"material": "CuPd(110) on TaN(10−11) (ε-TaN structure)", "family": "metal films on conducting carbides and nitrides", "design": {"metal": "CuPd(110)", "substrate": "epsilon-TaN(10-11)"}, "interface": "CuPd(110) on TaN(10−11) (ε-TaN structure)", "metal_structure": "caesium chloride", "model": "A clean film on a clean face, at 0 K. It is strained to a common cell with at least six of its atoms to a layer, and never to a smaller one or a multiple of that, even where the two lattices match, so it usually meets the face at many different sites. The work of adhesion is the work to part them, or twice the metal's surface energy if that is less. The contact angle follows from it by the Young–Dupré equation.", "method": "r²SCAN+rVV10 with PAW at 450 eV, in the DFT code. The learned potential PET-MAD searched for the face's reconstruction and the film's placing, and DFT relaxed the lowest that it found, with the ceramic's lower half held and the film's outer layers rigid. There is no dipole correction. Each material's crystal and surface energy, and an insulator's band edges, were calculated once beforehand, and aren't among this design's timed runs.", "check_against_measurements": {"summary": "The work of adhesion was compared with published wetting, mostly read at second hand (Samsonov 1980, Xiao 1996, Nicholas 1998, Frage 2002, and others). Nearly all is of liquid drops, whose works were divided by 0.78, the median ratio of the liquids' measured tensions to the calculated surface energies. Only six pairs on these crystals were scored, too few for a verdict. Changes between Ag, Cu, Co and Ni on TiN were 0.89 J/m² off, against 1.68 for predicting none. The one change of substrate was 2.7 J/m² off, against a single doubtful angle for Co on ZrN, so the least change is supported only for a change of metal. On TiN and TiC, Ag, Cu, Co and Sn came out 0.5 to 1.2 J/m² too high. Pairs that reacted in the laboratory or were disputed were left out, though some are allowed here, such as Co on TiC. The angle was not scored, and the height is unchecked. Those six are all on the rock salt structure. Two that were found later, Cu on Mo₂C and Ag on Ti₂SnC, were missed by 0.1 and 0.2 J/m². The second was calculated to wet fully, so its value is just twice silver's surface energy. The other structures are unchecked, as are films of Sb, Bi and compounds.", "properties": {"work of adhesion": {"bar": "missed, with an error in a change of 1.30 J/m² where at most 0.45 was allowed, on 4 independent changes where 8 were needed", "least_change_taken_as_resolved": "1.5 J/m²"}}}, "warnings": ["The film is perfectly ordered, and none of its elements is let gather at a face. Its contact angle is only formal."], "caution": "Some of these results are doubtful; see the notes after them.", "work_of_adhesion_J_per_m2": 3.31, "work_to_part_J_per_m2": 3.31, "work_to_part_before_sides_relax_J_per_m2": 3.65, "work_to_part_by_PET_MAD_J_per_m2": 2.72, "given_back_as_sides_relax_J_per_m2": {"film": 0.14, "ceramic": 0.2}, "contact_angle_degrees": 46, "metal_surface_energy_J_per_m2": 1.95, "ceramic_surface_energy_mean_of_both_faces_J_per_m2": 2.94, "first_layer_above_highest_ceramic_atom_angstrom": 1.69, "first_layer_to_nearest_ceramic_atom": {"Cu–N": {"least_angstrom": 1.91, "mean_angstrom": 2.44, "film_atoms": 7, "film_atoms_near_the_least": 4, "near_means_within_angstrom": 0.35}, "Cu–Ta": {"least_angstrom": 2.46, "mean_angstrom": 2.78, "film_atoms": 7, "film_atoms_near_the_least": 5, "near_means_within_angstrom": 0.35}, "Pd–N": {"least_angstrom": 2.19, "mean_angstrom": 2.76, "film_atoms": 7, "film_atoms_near_the_least": 1, "near_means_within_angstrom": 0.35}, "Pd–Ta": {"least_angstrom": 2.54, "mean_angstrom": 2.72, "film_atoms": 7, "film_atoms_near_the_least": 6, "near_means_within_angstrom": 0.35}}, "in_the_top_angstrom_of_a_cell_of_the_bare_face": "2 N and 2 Ta", "area_angstrom2": 83.3, "film_principal_strains": [0.0194, -0.0618], "angle_as_laid_between_film_shortest_in_plane_bond_and_face_shortest_repeat_degrees": 0.0, "k_mesh": [5, 2, 1], "crystals": ["TaN is indexed in P-62m, with a = 5.189 Å, c = 2.904 Å, as DFT relaxed it. It started from the Crystallography Open Database's entry 2106407, which PET-MAD relaxed first.", "CuPd is indexed in Pm-3m, with a = 2.966 Å, as DFT relaxed it. It started from the Crystallography Open Database's entry 9008813, which PET-MAD relaxed first."], "structure_relaxed_by_PET_MAD": {"cell_angstrom": [[-2.264, 4.669, 0.0], [-15.575, -4.669, 0.0], [0.0, 0.0, 28.27]], "elements": ["N", "N", "N", "Ta", "Ta", "Ta", "Ta", "Ta", "Ta", "N", "N", "N", "Ta", "Ta", "Ta", "N", "N", "N", "N", "N", "N", "Ta", "Ta", "Ta", "Ta", "Ta", "Ta", "N", "N", "N", "Ta", "Ta", "Ta", "N", "N", "N", "N", "N", "N", "Ta", "Ta", "Ta", "Ta", "Ta", "Ta", "N", "N", "N", "Ta", "Ta", "Ta", "N", "N", "N", "N", "N", "N", "Ta", "Ta", "Ta", "Ta", "Ta", "Ta", "N", "N", "N", "Ta", "Ta", "Ta", "N", "N", "N", "Pd", "Pd", "Pd", "Pd", "Pd", "Pd", "Pd", "Cu", "Cu", "Cu", "Cu", "Cu", "Cu", "Cu", "Pd", "Pd", "Pd", "Pd", "Pd", "Pd", "Pd", "Cu", "Cu", "Cu", "Cu", "Cu", "Cu", "Cu", "Pd", "Pd", "Pd", "Pd", "Pd", "Pd", "Pd", "Cu", "Cu", "Cu", "Cu", "Cu", "Cu", "Cu", "Pd", "Pd", "Pd", "Pd", "Pd", "Pd", "Pd", "Cu", "Cu", "Cu", "Cu", "Cu", "Cu", "Cu"], "positions_angstrom": [[-6.091, 1.719, 5.5], [-12.038, 1.719, 5.5], [-15.72, -2.95, 5.5], [-2.03, 1.857, 6.058], [-7.976, 1.857, 6.058], [-11.659, -2.812, 6.058], [-5.187, 3.248, 6.386], [-8.869, -1.421, 6.386], [-14.816, -1.421, 6.386], [-3.667, 0.445, 6.328], [-9.614, 0.445, 6.328], [-15.56, 0.445, 6.328], [-5.731, 0.069, 6.712], [-11.678, 0.069, 6.712], [-15.36, -4.6, 6.712], [-3.363, 3.021, 7.314], [-7.045, -1.648, 7.314], [-12.992, -1.648, 7.314], [-1.449, 1.048, 7.854], [-7.396, 1.048, 7.854], [-13.342, 1.048, 7.854], [-3.547, 1.164, 8.384], [-9.494, 1.164, 8.384], [-13.176, -3.505, 8.384], [-6.516, 2.621, 8.793], [-10.199, -2.048, 8.793], [-16.145, -2.048, 8.793], [-5.149, -0.227, 8.791], [-11.096, -0.227, 8.791], [-17.042, -0.227, 8.791], [-3.542, 4.046, 9.193], [-7.224, -0.623, 9.193], [-13.171, -0.623, 9.193], [-4.741, 2.336, 9.752], [-8.424, -2.334, 9.752], [-14.37, -2.334, 9.752], [-2.866, 0.379, 10.297], [-8.814, 0.372, 10.291], [-14.766, 0.375, 10.288], [-4.952, 0.487, 10.862], [-10.904, 0.482, 10.852], [-14.589, -4.192, 10.863], [-1.985, 1.918, 11.268], [-7.933, 1.919, 11.258], [-11.62, -2.75, 11.249], [-2.864, 3.734, 11.257], [-6.541, -0.93, 11.249], [-12.495, -0.93, 11.24], [-4.961, 3.37, 11.65], [-8.643, -1.304, 11.644], [-14.607, -1.307, 11.632], [-6.164, 1.663, 12.197], [-12.113, 1.662, 12.205], [-15.792, -3.018, 12.209], [-4.259, -0.238, 12.807], [-10.221, -0.275, 12.757], [-16.176, -0.28, 12.8], [-2.738, 4.403, 13.321], [-6.414, -0.245, 13.293], [-12.388, -0.257, 13.288], [-3.348, 1.309, 13.824], [-9.312, 1.286, 13.758], [-13.032, -3.358, 13.778], [-4.309, 3.054, 13.668], [-7.985, -1.614, 13.673], [-13.949, -1.602, 13.612], [-6.379, 2.701, 14.069], [-10.126, -1.975, 14.054], [-16.003, -1.993, 14.096], [-1.503, 1.008, 14.533], [-7.466, 1.022, 14.523], [-13.463, 1.017, 14.484], [-3.636, 0.732, 16.382], [-17.73, -1.411, 16.196], [-8.637, 0.747, 16.375], [-7.365, 3.137, 16.422], [-12.501, -1.492, 16.086], [-8.92, -3.88, 15.782], [-14.09, -3.727, 16.16], [-6.096, 0.791, 16.042], [-4.746, 3.068, 16.286], [-9.947, -1.47, 16.497], [-9.859, 3.106, 15.865], [-15.105, -1.336, 16.463], [-11.424, -3.829, 16.383], [-16.647, -3.781, 16.395], [-5.606, 1.894, 18.443], [-1.974, -0.255, 18.515], [-10.709, 2.059, 18.229], [-6.991, -0.444, 18.319], [-14.834, 0.164, 18.55], [-11.164, -2.21, 18.5], [-16.189, -2.362, 18.55], [-4.491, -0.444, 18.613], [-3.104, 2.115, 18.492], [-9.64, -0.191, 18.524], [-8.182, 1.861, 18.592], [-13.671, -2.164, 18.428], [-12.24, 0.063, 18.343], [-17.325, -0.017, 18.459], [-3.642, 0.695, 20.673], [-17.963, -1.306, 20.673], [-8.416, 0.028, 20.673], [-7.161, 2.696, 20.673], [-13.19, -0.639, 20.673], [-9.671, -2.64, 20.673], [-14.444, -3.307, 20.673], [-6.029, 0.361, 20.673], [-4.774, 3.029, 20.673], [-10.803, -0.306, 20.673], [-9.548, 2.362, 20.673], [-15.576, -0.973, 20.673], [-12.058, -2.974, 20.673], [-16.831, -3.641, 20.673], [-5.402, 1.695, 22.77], [-1.883, -0.306, 22.77], [-10.175, 1.028, 22.77], [-6.657, -0.973, 22.77], [-14.949, 0.361, 22.77], [-11.43, -1.64, 22.77], [-16.204, -2.307, 22.77], [-4.27, -0.639, 22.77], [-3.015, 2.029, 22.77], [-9.043, -1.306, 22.77], [-7.789, 1.362, 22.77], [-13.817, -1.973, 22.77], [-12.562, 0.695, 22.77], [-17.336, 0.028, 22.77]]}, "structure_relaxed_by_DFT": {"cell_angstrom": [[-2.264, 4.669, 0.0], [-15.575, -4.669, 0.0], [0.0, 0.0, 28.27]], "elements": ["N", "N", "N", "Ta", "Ta", "Ta", "Ta", "Ta", "Ta", "N", "N", "N", "Ta", "Ta", "Ta", "N", "N", "N", "N", "N", "N", "Ta", "Ta", "Ta", "Ta", "Ta", "Ta", "N", "N", "N", "Ta", "Ta", "Ta", "N", "N", "N", "N", "N", "N", "Ta", "Ta", "Ta", "Ta", "Ta", "Ta", "N", "N", "N", "Ta", "Ta", "Ta", "N", "N", "N", "N", "N", "N", "Ta", "Ta", "Ta", "Ta", "Ta", "Ta", "N", "N", "N", "Ta", "Ta", "Ta", "N", "N", "N", "Pd", "Pd", "Pd", "Pd", "Pd", "Pd", "Pd", "Cu", "Cu", "Cu", "Cu", "Cu", "Cu", "Cu", "Pd", "Pd", "Pd", "Pd", "Pd", "Pd", "Pd", "Cu", "Cu", "Cu", "Cu", "Cu", "Cu", "Cu", "Pd", "Pd", "Pd", "Pd", "Pd", "Pd", "Pd", "Cu", "Cu", "Cu", "Cu", "Cu", "Cu", "Cu", "Pd", "Pd", "Pd", "Pd", "Pd", "Pd", "Pd", "Cu", "Cu", "Cu", "Cu", "Cu", "Cu", "Cu"], "positions_angstrom": [[-6.091, 1.719, 5.5], [-12.038, 1.719, 5.5], [-15.72, -2.95, 5.5], [-2.03, 1.857, 6.058], [-7.976, 1.857, 6.058], [-11.659, -2.812, 6.058], [-5.187, 3.248, 6.386], [-8.869, -1.421, 6.386], [-14.816, -1.421, 6.386], [-3.667, 0.445, 6.328], [-9.614, 0.445, 6.328], [-15.56, 0.445, 6.328], [-5.731, 0.069, 6.712], [-11.678, 0.069, 6.712], [-15.36, -4.6, 6.712], [-3.363, 3.021, 7.314], [-7.045, -1.648, 7.314], [-12.992, -1.648, 7.314], [-1.449, 1.048, 7.854], [-7.396, 1.048, 7.854], [-13.342, 1.048, 7.854], [-3.547, 1.164, 8.384], [-9.494, 1.164, 8.384], [-13.176, -3.505, 8.384], [-6.516, 2.621, 8.793], [-10.199, -2.048, 8.793], [-16.145, -2.048, 8.793], [-5.149, -0.227, 8.791], [-11.096, -0.227, 8.791], [-17.042, -0.227, 8.791], [-3.542, 4.046, 9.193], [-7.224, -0.623, 9.193], [-13.171, -0.623, 9.193], [-4.741, 2.336, 9.752], [-8.424, -2.334, 9.752], [-14.37, -2.334, 9.752], [-2.869, 0.373, 10.281], [-8.818, 0.366, 10.276], [-14.768, 0.368, 10.273], [-4.956, 0.479, 10.839], [-10.907, 0.482, 10.836], [-14.596, -4.195, 10.843], [-1.983, 1.922, 11.246], [-7.929, 1.92, 11.229], [-11.622, -2.743, 11.226], [-2.88, 3.748, 11.236], [-6.557, -0.921, 11.222], [-12.514, -0.918, 11.215], [-4.969, 3.368, 11.632], [-8.647, -1.306, 11.638], [-14.616, -1.307, 11.622], [-6.148, 1.643, 12.174], [-12.104, 1.653, 12.18], [-15.779, -3.032, 12.188], [-4.276, -0.275, 12.762], [-10.223, -0.281, 12.724], [-16.189, -0.3, 12.754], [-2.739, 4.422, 13.31], [-6.414, -0.241, 13.275], [-12.406, -0.241, 13.272], [-3.356, 1.304, 13.737], [-9.291, 1.288, 13.699], [-13.03, -3.354, 13.694], [-4.304, 3.068, 13.604], [-7.982, -1.609, 13.631], [-13.954, -1.584, 13.577], [-6.359, 2.685, 14.056], [-10.13, -1.969, 14.044], [-16.004, -1.994, 14.093], [-1.525, 1.024, 14.478], [-7.463, 1.017, 14.468], [-13.47, 1.038, 14.428], [-3.631, 0.702, 16.273], [-17.731, -1.453, 16.141], [-8.647, 0.705, 16.287], [-7.391, 3.112, 16.343], [-12.522, -1.532, 16.004], [-8.932, -3.928, 15.688], [-14.123, -3.776, 16.043], [-6.102, 0.77, 16.037], [-4.742, 3.038, 16.258], [-9.951, -1.509, 16.453], [-9.88, 3.052, 15.795], [-15.1, -1.358, 16.434], [-11.448, -3.854, 16.309], [-16.665, -3.827, 16.332], [-5.614, 1.869, 18.371], [-1.97, -0.285, 18.437], [-10.708, 2.0, 18.141], [-6.989, -0.5, 18.24], [-14.849, 0.152, 18.455], [-11.179, -2.23, 18.407], [-16.2, -2.389, 18.461], [-4.482, -0.462, 18.507], [-3.112, 2.082, 18.395], [-9.635, -0.245, 18.439], [-8.184, 1.803, 18.508], [-13.683, -2.182, 18.34], [-12.256, 0.038, 18.251], [-17.325, -0.041, 18.367], [-3.656, 0.688, 20.565], [-17.976, -1.313, 20.565], [-8.429, 0.021, 20.565], [-7.174, 2.689, 20.565], [-13.203, -0.646, 20.565], [-9.684, -2.647, 20.565], [-14.457, -3.314, 20.565], [-6.042, 0.354, 20.565], [-4.788, 3.022, 20.565], [-10.816, -0.313, 20.565], [-9.561, 2.355, 20.565], [-15.589, -0.98, 20.565], [-12.071, -2.981, 20.565], [-16.844, -3.648, 20.565], [-5.415, 1.688, 22.662], [-1.896, -0.313, 22.662], [-10.188, 1.021, 22.662], [-6.67, -0.98, 22.662], [-14.962, 0.354, 22.662], [-11.443, -1.647, 22.662], [-16.217, -2.314, 22.662], [-4.283, -0.646, 22.662], [-3.028, 2.022, 22.662], [-9.056, -1.313, 22.662], [-7.802, 1.355, 22.662], [-13.83, -1.98, 22.662], [-12.575, 0.688, 22.662], [-17.349, 0.021, 22.662]]}, "notes_on_the_results": {"warnings": ["The first layer's atoms have moved sideways against one another by 0.7 Å in rms, so that layer has turned or rearranged under the rest of the film, and the results are for that structure. In PET-MAD this placing takes 2.72 J/m² to part, against a median of 2.61 for all 16."]}, "run_times": ["search of a film's placings with PET-MAD (128 atoms): 163 s on 16 vCPUs (AMD EPYC).", "r²SCAN+rVV10 relaxation of a slab, 5 runs (56 to 128 atoms): 84 to 335 s each on 16 vCPUs (AMD EPYC, Intel Xeon)."]}